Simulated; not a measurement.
{"formula": "SrSiO3", "space_group": "Pm-3m", "property": "point defect", "of": {"defect": "Cl on O's site"}, "method": {"name": "r²SCAN supercell at one k-point, searched from several starting structures in PBEsol, corrected for its size, and set against HSE06's band edges", "program": "VASP 6.6.1, with our DFT code for the band edges and the permittivity, and pydefect 0.10.1 for the correction"}, "notes": ["Charges from +1 to −1 were calculated, in a supercell of 80 atoms whose images lie 10.3 Å apart. There, at one mean-value k-point, away from Γ, VASP relaxed seven defect structures with PBEsol, and then, with r²SCAN, the best at each charge that the defect held. A relaxation stops, often at its first step in the second functional, once it is predicted to gain under 4 meV more in the first or 8 meV in the second, and that gain is counted. One that runs out of steps may have up to 50 meV left. The size correction (after Kumagai and Oba) uses a static permittivity of 21.", "The remaining notes are on the crystal's structure and ground state.", "The gap in r²SCAN is typically 20 to 30% too narrow, by our tests."], "caution": "Some of these results are doubtful; see the notes after them.", "values": {"host_band_gap_eV": 4.71, "stable_charges": [1, 0], "transition_levels": [{"charges": "+1/0", "above_valence_band_eV": 4.7, "below_conduction_band_eV": 0.01, "kind": "shallow donor"}], "formation_energy_with_fermi_level_at_valence_band_top_eV": {"+1": 1.66, "0": 6.36}, "formation_energy_with_fermi_level_in_mid_gap_eV": 4.01, "growth_for_these_energies": {"favours_the_defect": "most", "chemical_potentials_from_elements_at_0_K_eV": {"Cl": -3.24, "O": -4.53}, "in_equilibrium_with": ["the phases into which the crystal would decompose, in its place", "elemental Si", "solid SiO₂ from the Materials Project", "solid Sr₂SiO₄ from the Materials Project", "solid Sr₂SiO₃Cl₂ from the Materials Project"]}}, "structure": {"cell": {"a": 3.658}, "sites": [["Sr", "1a", 0, 0, 0], ["Si", "1b", 0.5, 0.5, 0.5], ["O", "3c", 0, 0.5, 0.5]], "relaxed_in": "r²SCAN", "starting_structure": "a calculated one from the Materials Project"}, "ground_state": {"method": "r²SCAN", "program": "our DFT code", "energy_above_hull_meV_per_atom": 278, "magnetic_order": "none"}, "notes_on_the_results": {"notes": ["Aligned by the mean electrostatic potential, HSE06's valence-band top lies 0.89 eV below r²SCAN's, and its conduction-band bottom 0.08 eV above r²SCAN's, whose gap is 3.74 eV with the supercell's settings. Unless it is said below, a deep level stays put while those edges move, so its depth changes by that edge's shift.", "The level (+1/0) is shallow: no deeper state of its electron was found by a search that began in PBEsol, and a hydrogen-like model with a calculated band mass of 0.34 free-electron masses binds it by roughly 0.011 eV.", "At a charge of +1, it has 2 Si at 2.14 Å and 4 Sr at 2.68 Å, where O had 2 Si at 1.83 Å and 4 Sr at 2.59 Å.", "These energies put the crystal 222 meV per atom above its competing phases of other formulas, so it is taken as level with them, which narrows the chemical potentials' range or fixes them.", "At a charge of −1 the extra electrons spread widely from each of the search's usual starting structures that settled in PBEsol, whose conduction band lies too low. So two distorted starting structures were relaxed again at a k-point where that band lies 0.96 eV higher. None gave a settled structure with those electrons localised in the gap. A DX centre isn't ruled out.", "With the Fermi level at the valence-band top, the formation energy is 12.03 eV at a charge of −1. By these runs that charge is never stable, and in a larger cell the defect may not keep it.", "Cl₂ and O₂ are taken as no richer than at 1000 K and 1 bar, and all else is at 0 K. No growth is in equilibrium with so unstable a crystal. Its own atoms' chemical potentials are on average 0.22 eV higher than those that are used, and one element's may be many times that, which would shift the formation energies, but not the levels.", "Only the nearest neighbours are listed, so longer bonds may be left out. HSE06 often makes so wide a gap too narrow, by a few tenths of an eV or, in the widest, by over 2 eV, so levels may lie further from one edge or both than is given, and one just inside the true gap may be missed. The edges' error also passes into the formation energies of charged states, and of those with a shallow or localised carrier.", "The remaining notes are on the crystal's structure and ground state.", "The crystal lies 278 meV per atom above another structure of this formula, a measured one (COD 2006166) in space group C2/c."], "on_the_method": {"known_error": "Twenty donors' levels were 0.15 eV from measured ones on average, but the seven deeper than 0.1 eV were 0.4 off and the worst 1.4; formation energies were 0.5 eV off for Schottky and Frenkel pairs, nearly all in halides, and a like calculation of neutral oxygen vacancies was 0.8 eV off."}}, "run_times": {"this_property": ["Our DFT code, r²SCAN single point (5 atoms, 256 k-points): 5 s on 4 vCPUs (Intel Xeon Platinum 8259CL).", "Our DFT code, HSE06 single point with band energies (5 atoms, 5×5×5 k-mesh, bands at 1 k-point): 6 s on 16 vCPUs (AMD EPYC).", "Our DFT code, r²SCAN single point with band energies (5 atoms, 500 k-points, bands at 4 k-points): 5 s on 4 vCPUs (AMD EPYC).", "Our DFT code, r²SCAN DFPT Γ-point phonons, permittivity and Born charges with their ground state (5 atoms, 256 k-points, further k-points of its own for the field's response): 11 s on 4 vCPUs (AMD EPYC).", "pydefect, finite-size charge corrections, 8 runs: 2 s each on 4 vCPUs (Intel Xeon), summing to 16 s.", "Its runs, timed or not, include those on the perfect crystal, and any on an element, but not those behind its hull of competing phases."]}}